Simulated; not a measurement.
{"formula": "Cu4SnSb", "space_group": "F-43m", "property": "plasma frequency and Fermi velocity", "method": {"name": "r²SCAN", "program": "The DFT code and BoltzTraP2 26.3.1", "known_error": "In our tests on 28 metals, its plasma frequencies missed the measured ones by 13% in the median and were mostly too high, most of all in the magnets Fe and FeSn, at 1.7 and 2.6 times the measured."}, "notes": ["BoltzTraP2 interpolated the bands from 195 irreducible k-points. The sums over the Fermi surface are at 300 K, without spin–orbit coupling. The plasma frequency is Drude's, unscreened. All electrons are taken to have one mean free path λ, which isn't calculated. Correlations that make electrons heavier are left out."], "structure": {"cell": {"a": 7.209}, "sites": [["Cu", "16e", 0.6251, 0.6251, 0.6251], ["Sn", "4a", 0, 0, 0], ["Sb", "4c", 0.25, 0.25, 0.25]], "relaxed_in": "r²SCAN", "starting_structure": "a calculated one from the Alexandria database"}, "values": {"plasma_frequency_eV": 7.15, "rms_fermi_velocity_1e5_m_per_s": 10.0, "resistivity_times_mean_free_path_1e-16_ohm_m2": 10.5}, "ground_state": {"method": "r²SCAN", "program": "dft", "energy_above_hull_meV_per_atom": 167, "magnetic_order": "none"}, "notes_on_the_results": {"notes": ["On their own k-mesh, these sums have 0.31 states per eV and atom at the Fermi level."]}, "run_times": {"this_property": ["r²SCAN single point with band energies, 5 runs (6 atoms, 8×8×8 k-mesh): from 14 s (bands at 35 k-points) to 57 s (bands at 320 k-points) on 4 vCPUs (Intel Xeon), summing to 2.8 min.", "BoltzTraP2, band interpolation and Boltzmann transport, 3 runs (6 atoms, 5 bands): from 9 s (195 irreducible k-points) to 13 s (35 irreducible k-points) on 4 vCPUs (AMD EPYC), summing to 33 s.", "Together these used 13 vCPU-minutes."]}}